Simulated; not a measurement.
{"formula": "TlReF6", "space_group": "C2/m", "property": "effective masses", "method": {"name": "r²SCAN without spin–orbit coupling or phonons, as the bare bands' conductivity masses, averaged over each edge's carriers at 300 K", "program": "The DFT code and BoltzTraP2 26.3.1"}, "notes": ["A carrier's mass is the harmonic mean over directions.", "The distance to the next band is the least at one k-point, among the states within 0.1 eV of the edge.", "A density-of-states mass is that of one band with both spins which would hold as many carriers.", "Spin–orbit coupling on its heavy atoms can change the masses markedly.", "The moments are held in their order, which a real crystal may have lost at 300 K. Another order, even of nearly the same energy, can halve or double a heavy mass.", "Coordinates of k are in the reciprocal axes of the conventional cell.", "The remaining notes are on the crystal's structure and ground state.", "The magnetic orders were compared without spin–orbit coupling, which is strong on Re, and can change which is lowest.", "r²SCAN can choose the wrong magnetic order, or give one to a crystal that really has none."], "caution": "Some of these results are doubtful; see the notes after them.", "structure": {"cell": {"a": 6.882, "b": 7.875, "c": 4.98, "beta": 100.95}, "sites": [["Tl", "2a", 0, 0, 0], ["Re", "2d", 0, 0.5, 0.5], ["F", "4i", 0.236, 0, 0.5793], ["F", "8j", 0.0892, 0.3327, 0.7626]], "relaxed_in": "r²SCAN", "starting_structure": "a calculated one, made by putting other elements into a structure from the Materials Project or the Crystallography Open Database and relaxing it with the learned potential PET-OMat"}, "values": {"electron_mass_mₑ": 25, "electron_masses_by_direction_mₑ": {"at 2° from [101]": 17, "at 16° from [10−1]": 31, "along b": 33}, "electron_density_of_states_mass_mₑ": 11, "effective_density_of_conduction_states_at_300_K_per_cm3": 9.1e+20, "conduction_bottom_at": "zone-boundary point k = (0, 0, 0.5)", "distance_to_the_next_conduction_band_of_its_spin_eV": 3.5, "distance_to_the_conduction_bottom_of_the_other_spin_eV": 0.83, "hole_mass_mₑ": 5.6, "hole_masses_by_direction_mₑ": {"at 3° from a": 3.6, "at 3° from the normal to the ab plane": 4.1, "along b": 46}, "hole_density_of_states_mass_mₑ": 7.3, "effective_density_of_valence_states_at_300_K_per_cm3": 5e+20, "valence_top_at": "zone-boundary point k = (0.5, 0.5, −0.5)", "distance_to_the_next_valence_band_of_its_spin_eV": 0.03, "distance_to_the_valence_top_of_the_other_spin_eV": 2.15}, "ground_state": {"method": "r²SCAN", "program": "dft", "energy_above_hull_meV_per_atom": 0, "magnetic_order": "ferromagnetic", "kind_of_order_is_decided_in_this_method": false}, "notes_on_the_results": {"notes": ["The gap of these bands, 0.39 eV, is well under HSE06's, 1.83, so their edges may be other states than the real ones, or have other shapes.", "The remaining notes are on the crystal's structure and ground state.", "The crystal's relaxation began in space group R-3m with 8 atoms in the primitive cell, and didn't keep that symmetry.", "The magnetic order is undecided, since the lowest states are too close to rank with confidence.", "The gap depends on the order: in r²SCAN and on the same k-points, another state, with opposed spins and no net moment, has a gap that is 0.11 eV wider.", "Without a U, the gap in r²SCAN of a compound with moments on an open d shell can be several times too narrow."], "on_the_method": {"known_error": "We have no test on magnets or on bands as narrow as its electrons' and holes', whose masses depend strongly on the functional, and whose real carriers often hop as small polarons."}}, "run_times": {"this_property": ["r²SCAN single point with band energies, 5 runs (8 atoms, 288 k-points, spin-polarised): from 9 s (bands at 14 k-points) to 23 s (bands at 320 k-points) on 16 vCPUs (AMD EPYC), summing to 81 s.", "BoltzTraP2, band interpolation and Boltzmann transport (8 atoms, 3 bands, 399 irreducible k-points): 9 s on 4 vCPUs (AMD EPYC).", "Together these used 22 vCPU-minutes."]}}